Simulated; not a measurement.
{"property": "migration barrier, by several methods", "host": "Si2N2O", "host_structure": "orthorhombic", "defect": "interstitial Fe", "charge": 2, "unpaired_electrons": 4, "definition": "The highest point of the lowest path that was found on which the guest can travel without end in at least one direction, counted from the defect's lowest form (a form is a relaxed local minimum), at a fixed charge and spin. As for diffusion in equilibrium, the path needn't pass through that form, though a guest that starts there has to get out of it first. The guest may take a host atom's site while that atom stays beside it (within 3.3 Å for the lowest form, unless the path has a lower one, and about 4.7 Å on the way, or 0.3 Å more in the larger cell). It leaves out the energy to form the defect, and any trapping at others. That path is r²SCAN's, for travel along [0 0 1]. A rough first look in r²SCAN tried the charges +3, +2, +1 and 0. This one was taken as the lowest of those over part of the gap. It needn't be the stable one at a given Fermi level.", "in_every_method": "The structures are r²SCAN's, in fixed supercells on the host's r²SCAN lattice, and the other methods' values are at those. A method shares the doubts of those that it builds on. There is no zero-point, thermal or spin–orbit term, and the two functionals have no added dispersion term. The number of unpaired electrons is held. A charged cell has a uniform background, and no correction, which would nearly cancel in a barrier.", "check_against_measurements": "The only measured barriers of interstitials in oxides were of H, Li and He in TiO₂, SnO₂ and In₂O₃. The methods agreed far better with each other than with those. The search can miss a lower form or path, which no later method would mend, and a measured barrier can include trapping or be along a harder direction.", "methods": [{"method": "r²SCAN", "program": "dft", "how": "Plane-wave PAW DFT, on the host's r²SCAN lattice, with the supercell fixed and all atoms free. Forms were relaxed from many starts and joined by climbing-image elastic bands, in r²SCAN at 420 eV, in 80 sites with one mean-value k-point. The search then went on from its low forms and hops in 240 sites with the Γ point. In all it took 83 relaxations and 32 bands in r²SCAN. r²SCAN's barrier is from single points on the deciding structures, at 520 eV with one mean-value k-point. Those runs were made earlier, and aren't among the times below.", "known_error": "It missed 5 measured barriers in oxides by 0.42 eV on average (at worst 1.16 too low).", "barrier_eV": 0.64}, {"method": "HSE06", "program": "dft", "how": "r²SCAN's value, plus the change from r²SCAN to HSE06 in self-consistent single points, in 80 sites at 520 eV with one mean-value k-point.", "known_error": "It missed 5 measured barriers in oxides by 0.44 eV on average (at worst 1.17 too low).", "barrier_eV": 0.6}, {"method": "RPA+ on r²SCAN's orbitals", "program": "dft", "how": "r²SCAN's value, plus the change from r²SCAN to exact exchange with random-phase correlation and a local short-range correction, evaluated once on r²SCAN's orbitals. That is for the whole cell of 80 sites at 500 eV, without the cores' correlation, at the one k-point (½, ½, 0).", "known_error": "It missed 5 measured barriers in oxides by 0.47 eV on average (at worst 1.16 too low). Another k-point moved its change by up to 0.24 eV in a test with a small gap, and by 0.03 or less in four others.", "barrier_eV": 0.74, "each_run_with_its_scf": ["13.1 minutes on 32 vCPUs, with 20 GiB", "12.8 minutes on 32 vCPUs, with 20 GiB"]}, {"method": "RPA+ on HSE06's orbitals", "program": "dft", "how": "HSE06's value, plus the change from HSE06 to exact exchange with random-phase correlation and a local short-range correction, evaluated once on HSE06's orbitals. That is for the whole cell of 80 sites at 500 eV, without the cores' correlation, at the one k-point (½, ½, 0).", "known_error": "It missed 5 measured barriers in oxides by 0.47 eV on average (at worst 1.16 too low). Other k-points moved its change by up to 0.05 eV in five hops in Si and Ge.", "barrier_eV": 0.74, "each_run_with_its_scf": ["14.8 minutes on 32 vCPUs, with 30 GiB", "17.4 minutes on 32 vCPUs, with 30 GiB"]}, {"method": "CCSD(T) embedded in RPA+", "program": "dft", "how": "The value in RPA+ on HSE06's orbitals, plus the change when coupled cluster with singles, doubles and perturbative triples replaces it for 46 electrons on and around 1 Fe, 2 O and 2 N, in the same cell and at the same k-point. It keeps about 8 to 11 virtual natural orbitals for each occupied one, with an MP2 correction for more. The rest of the crystal stays in RPA+.", "known_error": "It missed 5 measured barriers in oxides by 0.46 eV on average (at worst 1.13 too low). A larger region or more virtual orbitals moved it by up to 0.03 eV in five simple closed-shell hops.", "doubts": ["Some of these results are doubtful; see the notes after them."], "barrier_eV": 0.76, "each_run_with_its_scf_and_rpa": ["39.8 minutes on 32 vCPUs, with 42 GiB", "47.3 minutes on 32 vCPUs, with 42 GiB"], "notes_on_the_results": {"doubts": ["The program warned of embedding_open_shell_cut, as given below."]}}], "warnings_in_those_runs": {"correlation_precision": "With these settings, the correlated method runs partly below double precision.", "embedding_open_shell_cut": "Energy differences, such as spin gaps, can be wrong by several tenths of an eV."}, "structures": {"about": "r²SCAN's places in the smaller cell, in Å, of the atoms near the change, at the minimum and then at the saddle, where like atoms are paired by nearness. The saddle needn't lie beside the minimum, so the arrows needn't show a single hop, and an atom's periodic image may be nearer to the guest than the place that is shown. A star marks CCSD(T)'s region.", "unit_cell_ang": [[8.884, 0.0, 0.0], [0.0, 5.501, 0.0], [0.0, 0.0, 4.856]], "supercell_ang": [[8.884, -5.501, 0.0], [8.884, 5.501, 0.0], [0.0, -5.501, 9.712]], "atoms": ["Fe* 0.00 0.00 0.00 → 0.00 0.87 -1.08", "O* 0.00 2.06 0.23 → 0.00 2.34 0.19", "O* 0.00 -0.80 -2.08 → 0.00 -0.80 -2.14", "N* 1.84 -1.32 -0.28 → 1.93 -1.39 -0.32", "N* -1.84 -1.32 -0.28 → -1.93 -1.40 -0.32", "N -2.47 1.34 -0.33 → -2.31 1.31 -0.37", "N 2.47 1.34 -0.33 → 2.31 1.32 -0.37", "O 0.00 -0.86 2.42 → 0.00 -0.89 2.59", "Si -1.61 -1.24 -2.02 → -1.64 -1.29 -2.00", "Si 1.61 -1.24 -2.02 → 1.64 -1.29 -2.00", "Si -1.60 2.61 0.45 → -1.64 2.68 0.47", "Si 1.60 2.61 0.45 → 1.63 2.68 0.47", "Si -2.93 -0.14 0.46 → -2.85 -0.16 0.45", "Si 2.93 -0.14 0.46 → 2.85 -0.16 0.45", "Si -2.88 1.52 -2.01 → -2.87 1.52 -2.02", "Si 2.88 1.52 -2.02 → 2.87 1.52 -2.02", "N -2.53 0.00 -2.75 → -2.49 0.00 -2.76", "N -1.94 2.75 -2.76 → -1.89 2.73 -2.74", "N 2.53 0.00 -2.76 → 2.49 0.00 -2.76", "N 1.94 2.75 -2.76 → 1.89 2.74 -2.74", "O 0.00 -3.22 0.17 → 0.00 -3.22 0.18", "N 2.52 0.01 2.11 → 2.49 0.01 2.11", "N -2.52 0.01 2.11 → -2.49 0.01 2.11"]}, "run_times": ["r²SCAN single point, in the DFT code, 2 runs (81 atoms): 13 to 20 s each on 16 vCPUs (AMD EPYC).", "HSE06 single point, in the DFT code, 2 runs (81 atoms): 80 to 113 s each on 16 vCPUs (AMD EPYC).", "RPA+ single point on r²SCAN's orbitals, in the DFT code, 2 runs (81 atoms): 767 to 790 s each on 32 vCPUs (AMD EPYC).", "RPA+ single point on HSE06's orbitals, in the DFT code, 2 runs (81 atoms): 891 to 1,048 s each on 32 vCPUs (AMD EPYC).", "CCSD(T) within RPA+ single point on HSE06's orbitals, in the DFT code, 2 runs (81 atoms): 2,390 to 2,842 s each on 32 vCPUs (AMD EPYC)."]}